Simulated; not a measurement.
{"formula": "VO2", "space_group": "Imm2", "property": "Raman spectrum", "method": {"name": "harmonic modes at Γ, from force constants by displacements in r²SCAN+U", "program": "The DFT code, with our own scripts for the modes and their symmetries", "known_error": "In our tests on 11 magnets with a gap, ten of them with a U, half of 62 measured Raman lines were met within 1.2%, and nine in ten within 3.8%."}, "notes": ["Only a few kinds of bond are examined in naming a mode's motion, so it may also stretch others.", "The magnetic order has less symmetry than the atoms, and the modes are averaged over its domains, so any splitting that it causes is left out.", "Scattering by magnons is left out.", "Wavevectors q are in the reciprocal axes of the conventional cell.", "The remaining notes are on the crystal's structure and ground state.", "r²SCAN+U can choose the wrong magnetic order, or give one to a crystal that really has none.", "A U can give moments to a compound with one d electron that really has none, as it does the metal SrVO₃, and VO₂, whose ions really pair.", "With a U, an order of the d orbitals can distort a crystal far more than it really does."], "caution": "Some of these results are doubtful; see the notes after them.", "structure": {"cell": {"a": 3.789, "b": 8.419, "c": 8.45}, "sites": [["V", "2a", 0, 0, 0], ["V", "2a", 0, 0, 0.4049], ["V", "4d", 0, 0.2954, 0.7015], ["O", "2b", 0, 0.5, 0.5465], ["O", "2b", 0, 0.5, 0.848], ["O", "4d", 0, 0.1523, 0.1945], ["O", "4d", 0, 0.1556, 0.5311], ["O", "4d", 0, 0.1598, 0.8472]], "relaxed_in": "r²SCAN+U (U = 1 eV on V)", "starting_structure": "a calculated one from the Materials Project"}, "values": {"lines_allowed_by_symmetry": 33, "strongest_line_cm-1": null, "strongest_line_percent_of_area": null, "strongest_line_efficiency_1e-9_per_cm_per_sr": null, "total_efficiency_1e-9_per_cm_per_sr": null, "lines": [{"frequency_cm-1": 82, "symmetry": "B2", "kinetic_energy_and_motion": "V 51%, O 49%; stretches V–O"}, {"frequency_cm-1": 118, "symmetry": "B2", "kinetic_energy_and_motion": "V 76%, O 24%"}, {"frequency_cm-1": 177, "symmetry": "B1", "kinetic_energy_and_motion": "V 76%, O 24%"}, {"frequency_cm-1": 185, "symmetry": "A2", "kinetic_energy_and_motion": "V 72%, O 28%"}, {"frequency_cm-1": 196, "symmetry": "A1", "kinetic_energy_and_motion": "V 90%"}, {"frequency_cm-1": 210, "symmetry": "B2", "kinetic_energy_and_motion": "O 96%"}, {"frequency_cm-1": 239, "symmetry": "B1", "kinetic_energy_and_motion": "V 98%"}, {"frequency_cm-1": 253, "symmetry": "A2", "kinetic_energy_and_motion": "O 99%"}, {"frequency_cm-1": 293, "symmetry": "B1", "kinetic_energy_and_motion": "O 81%, V 19%"}, {"frequency_cm-1": 294, "symmetry": "B2", "kinetic_energy_and_motion": "O 97%"}, {"frequency_cm-1": 297, "symmetry": "A1", "kinetic_energy_and_motion": "O 90%"}, {"frequency_cm-1": 302, "symmetry": "B2", "kinetic_energy_and_motion": "O 73%, V 27%"}, {"frequency_cm-1": 334, "symmetry": "B2", "kinetic_energy_and_motion": "O 80%, V 20%"}, {"frequency_cm-1": 334, "symmetry": "A1", "kinetic_energy_and_motion": "O 61%, V 39%"}, {"frequency_cm-1": 347, "symmetry": "A2", "kinetic_energy_and_motion": "O 81%, V 19%"}, {"frequency_cm-1": 361, "symmetry": "B2", "kinetic_energy_and_motion": "V 66%, O 34%"}, {"frequency_cm-1": 368, "symmetry": "B1", "kinetic_energy_and_motion": "O 84%, V 16%"}, {"frequency_cm-1": 370, "symmetry": "A1", "kinetic_energy_and_motion": "O 81%, V 19%"}, {"frequency_cm-1": 377, "symmetry": "A1", "kinetic_energy_and_motion": "V 52%, O 48%"}, {"frequency_cm-1": 390, "symmetry": "A1", "kinetic_energy_and_motion": "O 59%, V 41%"}, {"frequency_cm-1": 424, "symmetry": "B2", "kinetic_energy_and_motion": "O 85%"}, {"frequency_cm-1": 457, "symmetry": "A1", "kinetic_energy_and_motion": "O 69%, V 31%"}, {"frequency_cm-1": 471, "symmetry": "A1", "kinetic_energy_and_motion": "O 92%"}, {"frequency_cm-1": 473, "symmetry": "B1", "kinetic_energy_and_motion": "O 77%, V 23%; stretches V–O"}, {"frequency_cm-1": 483, "symmetry": "B2", "kinetic_energy_and_motion": "O 87%"}, {"frequency_cm-1": 534, "symmetry": "A1", "kinetic_energy_and_motion": "O 92%"}, {"frequency_cm-1": 541, "symmetry": "B1", "kinetic_energy_and_motion": "O 94%; stretches V–O"}, {"frequency_cm-1": 561, "symmetry": "A2", "kinetic_energy_and_motion": "O 92%; stretches V–O"}, {"frequency_cm-1": 632, "symmetry": "B2", "kinetic_energy_and_motion": "O 63%, V 37%; stretches V–O"}, {"frequency_cm-1": 647, "symmetry": "B1", "kinetic_energy_and_motion": "O 98%; stretches V–O"}, {"frequency_cm-1": 672, "symmetry": "A1", "kinetic_energy_and_motion": "O 81%, V 19%; stretches V–O"}, {"frequency_cm-1": 681, "symmetry": "B2", "kinetic_energy_and_motion": "O 74%, V 26%; stretches V–O"}, {"frequency_cm-1": 705, "symmetry": "A1", "kinetic_energy_and_motion": "O 78%, V 22%; stretches V–O"}], "optical_modes_by_where_symmetry_allows_them": {"Raman": "4A2", "Raman and infrared": "11A1 + 7B1 + 11B2"}}, "ground_state": {"method": "r²SCAN+U", "program": "dft", "energy_above_hull_meV_per_atom": 29, "magnetic_order": "antiferromagnetic"}, "notes_on_the_results": {"notes": ["The lines' areas aren't calculated. The DFT code gives a magnet's only in a GGA, and in PBEsol without a U this one has no gap, or almost none.", "Its harmonic spectrum, by frozen waves, has a mode of 144i cm⁻¹ at q = (1/2, 0, 1/2), so the crystal may distort at 0 K, and all of this is for the undistorted structure.", "The remaining notes are on the crystal's structure and ground state.", "The crystal's relaxation began in space group I4/mmm with 12 atoms in the primitive cell, and didn't keep that symmetry.", "The crystal lies 29 meV per atom above another structure of this formula, one from our own calculations in space group P2_1/c.", "Another structure of this formula, a measured one (COD 3000344) in space group P2_1/c, lies 20 meV per atom below the crystal."]}, "run_times": {"this_property": ["r²SCAN+U finite-difference Γ-point phonons with their ground state (24 atoms, 100 k-points, spin-polarised): 81 min on 16 vCPUs (Intel Xeon).", "PBEsol single point (24 atoms, 36 k-points, spin-polarised): 25 s on 4 vCPUs (Intel Xeon).", "Together these used 22 vCPU-hours."]}}